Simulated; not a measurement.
{"formula": "La8InBi5", "space_group": "I-4", "property": "magnetic moments under pressure", "method": {"name": "r²SCAN+rVV10, from cells of slightly less and more volume with the shape and atoms relaxed, at 0 K", "program": "dft", "known_error": "In our tests of r²SCAN on three strongly magnetic metals, the net moment's fall with pressure was within 12% of the measured one in two of them, but three times too small in YFe₂, and in 29 crystals whose d ln m/d ln V was 1 or more, another meta-GGA found no magnetic order in half, and typically differed by a factor of two in the rest."}, "notes": ["The values leave out spin–orbit coupling."], "caution": "Some of these results are doubtful; see the notes after them.", "structure": {"cell": {"a": 9.833, "c": 9.887}, "sites": [["La", "8g", 0.0698, 0.3168, 0.9462], ["La", "8g", 0.0706, 0.1779, 0.3015], ["In", "2a", 0, 0, 0], ["Bi", "2c", 0, 0.5, 0.25], ["Bi", "8g", 0.1236, 0.25, 0.6238]], "relaxed_in": "r²SCAN+rVV10", "starting_structure": "a calculated one from the Alexandria database"}, "values": {"log_moment_slope_with_log_volume": null, "hydrostatic_bulk_modulus_GPa": 50.2}, "ground_state": {"method": "r²SCAN+rVV10", "program": "dft", "energy_above_hull_meV_per_atom": 20, "magnetic_order": "ferromagnetic"}, "notes_on_the_results": {"notes": ["With 2% less and more volume (steps of 0.02 in ln V), and the shape and atoms relaxed, in the same magnetic order, the pressure changes by +1.04 and −0.97 GPa, which is a bulk modulus of 50.2 GPa. Each 1% of volume changes a by 0.33% and c by 0.33%.", "The integral of the spin density's size, which is 0.30 μB per atom, changes by −7.73% when squeezed and by +4.52% when stretched. Those make no single slope, as where the spin state changes. The squeezed side alone gives a d ln m/d ln V of 3.86 and the stretched side 2.26, and neither counts as a result.", "The remaining notes are on the crystal's structure and ground state.", "DFT often gives a metal weak moments that the real one lacks, so this one's may not be real."]}, "run_times": {"this_property": ["r²SCAN+rVV10 relaxation in a fixed cell, 5 runs (14 atoms, 192 k-points, spin-polarised): from 2.1 min to 6.3 min (both of those: 3 steps) on 16 vCPUs, summing to 16 min."]}}